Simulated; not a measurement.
{"formula": "CuZnGa", "space_group": "F-43m", "property": "orbital make-up of the electronic states", "method": {"name": "r²SCAN, with Löwdin's projections of the states", "program": "our DFT code", "known_error": "In our tests on 61 crystals, our DFT code and VASP agreed within 0.05 eV on a centre and 1 point on a share nine times in ten, but another choice of orbitals often changes a share by 10 to 60% of itself, and typically moves a centre by 0.1 eV, or by 0.3 for an early metal's d and 0.7 for a metal's p."}, "notes": ["Our DFT code projects the states on free atoms' orbitals, made orthogonal by Löwdin's method, and our own script averages over energy, so counts and shares are approximate.", "A shell's centre is the mean energy of the middle 80% of its filled states, over all its element's atoms, and its marks are the means around their 10% and 90% points. Its count includes its share of the bonds, so a formally empty shell has one too.", "In our tests against measurement (in arXiv:1505.05245 and arXiv:2007.11150), r²SCAN put the d states of Zn and Cd 1.6 to 3.2 eV too high.", "Energies are from the Fermi level, and states are counted down to −12 eV, or −17 for Zn 3d, Ga 4s and Ga 4p. A shell may have gaps between its marks, so its centre is a mean and needn't be a level. Weight in a distant band can pull a mark far out, and the centre too.", "Densities of states are of both spins, and are converged to about 5%, except beside narrow peaks and in dips. Those at the Fermi level are averaged over about 0.1 eV, so beside a steep edge they take in its tail.", "The rest of the states lies in shells that aren't named, such as most elements' outer s, or in no orbital, as between the atoms. Most metals' empty p shells aren't projected on, so their neighbours' counts and shares take in part of that weight."], "structure": {"cell": {"a": 5.708}, "sites": [["Cu", "4a", 0, 0, 0], ["Zn", "4c", 0.25, 0.25, 0.25], ["Ga", "4d", 0.75, 0.75, 0.75]], "relaxed_in": "r²SCAN", "starting_structure": "a calculated one from the Alexandria database"}, "values": {"filled_shells": {"Cu 3d": {"electrons_per_atom": 9.7, "centre_eV": -3.68, "lower_mark_eV": -4.6, "upper_mark_eV": -2.9}, "Zn 3d": {"electrons_per_atom": 10.0, "centre_eV": -7.43, "lower_mark_eV": -7.7, "upper_mark_eV": -7.0}, "Ga 4s": {"electrons_per_atom": 1.5, "centre_eV": -6.24, "lower_mark_eV": -9.1, "upper_mark_eV": -1.6}, "Ga 4p": {"electrons_per_atom": 2.8, "centre_eV": -3.12, "lower_mark_eV": -7.3, "upper_mark_eV": -0.5}}, "states_at_the_fermi_level_per_eV_per_atom": 0.31, "mean_states_per_eV_per_atom_in_ranges_from_the_fermi_level": {"−1.5 to 0 eV": 0.36, "−0.3 to 0 eV": 0.32, "0 to 0.3 eV": 0.3, "0 to 1.5 eV": 0.27}, "shares_at_the_fermi_level_percent": {"Ga 4p": 58, "Cu 3d": 9, "Ga 4s": 8, "Zn 3d": 1, "the rest": 25}, "states_at_the_fermi_level_per_eV_per_atom_of_its_element": {"Cu 3d": 0.08, "Zn 3d": 0.012, "Ga 4s": 0.07, "Ga 4p": 0.53}}, "ground_state": {"method": "r²SCAN", "program": "our DFT code", "energy_above_hull_meV_per_atom": 77, "magnetic_order": "none"}, "notes_on_the_results": {"notes": ["Within 1.5 eV of the Fermi level the density of states, per eV and atom and averaged over about 0.1 eV, is highest (0.40) at −1.25 eV. Within 1.5 eV of the Fermi level it is lowest (0.25) at +0.95 eV."]}, "run_times": {"this_property": ["Our DFT code, r²SCAN single point with density of states (3 atoms, 11×11×11 k-mesh, 20×20×20 k-mesh for the density of states): 18 s on 4 vCPUs (Intel Xeon)."]}}